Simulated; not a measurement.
{"formula": "BaCo10As6", "space_group": "Pnma", "property": "relaxed structure and formation energy", "method": {"name": "r²SCAN", "program": "dft", "known_error": "On magnetic metals in our tests, it missed measured formation enthalpies by 0.08 eV per atom and volumes by 2% on average. Its competing phases and elements may have used any of our builds. Put on one zero, their energies agreed within 0.13 meV per atom in nine of ten, but about one magnetic run in fifty ended in another state."}, "notes": ["A learned potential took the relaxation's first steps, and DFT finished it. No distortion of lower symmetry was looked for, except any that an order of spins or orbitals brings, so the crystal may be unstable against one.", "The hull is built from a list of measured and predicted phases of these elements, in the same method. Most of those were relaxed by a learned potential and then loosely by DFT, which in a few left the potential's cell as it was.", "In our tests the cohesive energies of 22 transition metals missed by 0.4 eV per atom on average, and a compound carries its elements' errors in proportion.", "The states at the Fermi level are averaged over about 0.1 eV.", "A label such as Co1 counts that element's sites, in the structure's order.", "The formation energy is relative to bcc Ba, ferromagnetic fcc Co (lower in r²SCAN than its usual form) and black As (not its usual form).", "Our list of phases has no other structure of this formula, so none was compared.", "r²SCAN puts the magnetic metals Cr, Fe and Co too low in energy beside many of their compounds, so one that has been made can seem unstable, most of all where that element is among its competing phases. In our tests, the formation energies of CoSb, Co₂P, Zr₂Co, HfCo₂, FeGe, FeSi and Cr₃Si lay about 0.1 to 0.2 eV per atom above measured ones, but those of Pt's alloys with Cr or Fe (CrPt₃, FePt, FePt₃ and Fe₃Pt) lay about as far below.", "r²SCAN can give a metal moments that are too large, or that the real one lacks, and can choose the wrong order."], "values": {"formation_energy_eV_per_atom": -0.224, "energy_above_hull_meV_per_atom": 60, "cohesive_energy_eV_per_atom": 4.14, "band_gap_eV": 0.0, "states_at_fermi_level_per_eV_per_atom": 0.46, "unenhanced_sommerfeld_coefficient_mJ_per_K2_per_mol_of_atoms": 1.07, "density_g_per_cm3": 7.83, "volume_Å3_per_atom": 14.67, "magnetic_order": "antiferromagnetic", "kind_of_order_is_decided_in_this_method": true, "net_moment_μB_per_formula_unit": 0.0, "dimensions_of_bonding": 3, "is_polar": false, "nearest_neighbours_Å": {"Co–As": 2.23, "Ba–As": 3.25}, "neighbours": {"Ba": "12 As at 3.25 to 3.91 Å and 11 Co at 3.49 to 3.66 Å [BaAs₁₂ icosahedron]", "Co1": "3 As (1 at 2.41 and 2 at 2.43 Å) and 8 Co (4 at 2.63, 2 at 2.76 and 2 at 2.78 Å) [1 more As at 3.02 Å]", "Co2": "4 As (2 at 2.23, 1 at 2.28 and 1 at 2.33 Å) and 3 Co (1 at 2.62 and 2 at 2.63 Å) [CoAs₄ tetrahedron, angles 96 to 113°]", "Co3": "4 As (2 at 2.27, 1 at 2.28 and 1 at 2.35 Å) and 4 Co (2 at 2.59, 1 at 2.62 and 1 at 2.79 Å) [CoAs₄ tetrahedron, angles 100 to 111°]", "Co4": "4 As (2 at 2.29, 1 at 2.31 and 1 at 2.37 Å) and 7 Co at 2.62 to 2.79 Å [CoAs₄ tetrahedron, angles 99 to 125°]", "Co5": "4 As (1 at 2.46, 2 at 2.51 and 1 at 2.53 Å) and 5 Co at 2.53 to 2.67 Å [1 more As at 3.23 Å]", "Co6 and Co7": "4 As at 2.29 to 2.44 Å and 7 Co at 2.53 to 2.78 Å", "As1": "8 Co at 2.30 to 2.46 Å and 1 Ba at 3.40 Å", "As2 and As3": "6 Co at 2.28 to 2.53 Å and 3 Ba at 3.64 to 3.91 Å", "As4": "7 Co at 2.29 to 2.51 Å and 1 Ba at 3.41 Å", "As5": "6 Co at 2.23 to 2.43 Å and 2 Ba at 3.25 and 3.28 Å"}, "lowest_mixture_of_other_formulas": [{"formula": "CoAs2", "space_group": "P2_1/c", "share_of_atoms": 0.353, "formation_energy_eV_per_atom": -0.277, "structure_is_from": "the Materials Project"}, {"formula": "Co", "share_of_atoms": 0.353}, {"formula": "BaCo2As2", "space_group": "I4/mmm", "share_of_atoms": 0.294, "formation_energy_eV_per_atom": -0.632, "structure_is_from": "the Materials Project"}], "energy_above_that_mixture_meV_per_atom": 60}, "measured": ["Measured at an unlisted temperature: a = 16.405 Å, b = 6.858 Å and c = 8.955 Å (Keimes et al., Zeitschrift für anorganische und allgemeine Chemie 626, 1653, 2000; COD 1526581). The relaxed volume is 1.0% smaller. In the measured cell, the relaxed fractional coordinates put every atom within 0.11 Å of its measured place.", "Measured: volume 14.82 Å³/atom (diffraction)."], "structure": {"cell": {"a": 16.304, "b": 6.81, "c": 8.983}, "sites": [["Ba", "4c", 0.2499, 0.25, 0.0405], ["Co", "4c", 0.0414, 0.25, 0.818], ["Co", "4c", 0.2023, 0.25, 0.6552], ["Co", "4c", 0.2972, 0.25, 0.4193], ["Co", "4c", 0.4378, 0.25, 0.2416], ["Co", "8d", 0.0653, 0.0062, 0.2836], ["Co", "8d", 0.0706, 0.059, 0.5693], ["Co", "8d", 0.0736, 0.5628, 0.0073], ["As", "4c", 0.0428, 0.25, 0.0859], ["As", "4c", 0.1577, 0.25, 0.4094], ["As", "4c", 0.3423, 0.25, 0.6678], ["As", "4c", 0.4563, 0.25, 0.9801], ["As", "8d", 0.1489, 0.0058, 0.7901]], "relaxed_in": "r²SCAN", "before_relaxation": {"source": "a measured one from the Crystallography Open Database", "space_group": "Pnma", "cell": {"a": 16.405, "b": 6.858, "c": 8.955}, "sites": [["Ba", "4c", 0.2497, 0.25, 0.0389], ["Co", "4c", 0.0384, 0.25, 0.8194], ["Co", "4c", 0.204, 0.25, 0.6466], ["Co", "4c", 0.2981, 0.25, 0.4177], ["Co", "4c", 0.4361, 0.25, 0.2402], ["Co", "8d", 0.07, 0.0026, 0.2831], ["Co", "8d", 0.0697, 0.0594, 0.569], ["Co", "8d", 0.0729, 0.5619, 0.0008], ["As", "4c", 0.0434, 0.25, 0.0909], ["As", "4c", 0.1567, 0.25, 0.398], ["As", "4c", 0.3452, 0.25, 0.6712], ["As", "4c", 0.454, 0.25, 0.9721], ["As", "8d", 0.1496, 0.0101, 0.7872]]}}, "notes_on_the_results": {"notes": ["Through its 12 As, Ba shares faces with 4 Ba and 16 Co, edges with 2 Ba, and corners with 27 Co. Through its 3 to 4 As, each Co shares faces with 1 to 3 Ba, edges with 3 to 6 Co, and corners with 1 to 4 Ba and 11 to 15 Co (Co–As–Co 66 to 149°).", "The relaxed crystal is itself among the listed phases, one from the Materials Project, and the Materials Project or the COD lists a sample in its space group."]}, "run_times": {"relaxation_and_ground_state": ["The learned potential PET-OMat, first guess at the structure, which DFT may not use (68 atoms): 19 s on 4 vCPUs (AMD EPYC).", "r²SCAN single point, 23 runs (68 atoms): from 2.0 min (48 k-points, light settings) to 86 min (48 k-points, spin-polarised, light settings) on 4 vCPUs, summing to 6.4 h.", "r²SCAN single point, 19 runs (spin-polarised): from 7 s (68 atoms, 48 k-points, light settings) to 19 s (136 atoms, 24 k-points, light settings) on one H100 GPU, summing to 3.9 min.", "r²SCAN single point, 47 runs (68 atoms, spin-polarised): from 2.8 min to 32 min (both of those: 48 k-points, light settings) on 16 vCPUs, summing to 7.8 h.", "r²SCAN relaxation, 4 runs (68 atoms, 48 k-points, spin-polarised): from 4.0 min (8 steps) to 19 min (10 steps) on 16 vCPUs (AMD EPYC), summing to 38 min.", "r²SCAN single point, 6 runs (68 atoms, 48 k-points, spin-polarised, light settings): 5.0 to 21 min each on one H100 GPU, summing to 95 min.", "r²SCAN single point (68 atoms, 48 k-points, spin-polarised, light settings): 4.1 h on 32 vCPUs (Intel Xeon).", "r²SCAN single point, with its SCF unconverged, 9 runs (68 atoms, 48 k-points, spin-polarised, light settings): 65 min to 4.4 h each on 16 vCPUs, summing to 18 h.", "r²SCAN single point, out of memory, 5 runs (68 atoms, 48 k-points, spin-polarised, light settings): 3 s each on 32 vCPUs (Intel Xeon), summing to 15 s.", "r²SCAN single point with band energies (68 atoms, 108 k-points, bands at 100 k-points, spin-polarised): 8.0 min on 16 vCPUs (AMD EPYC).", "Together these used 588 vCPU-hours and 98 min of an H100."]}}